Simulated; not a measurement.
{"formula": "C11H9N3O", "space_group": "P-1", "property": "orbital make-up of the electronic states", "method": {"name": "r²SCAN+rVV10, with Löwdin's projections of the states", "program": "our DFT code", "known_error": "In our tests on 61 crystals, our DFT code and VASP agreed within 0.05 eV on a centre and 1 point on a share nine times in ten, but another choice of orbitals often changes a share by 10 to 60% of itself, and typically moves a centre by 0.1 eV, or by 0.3 for an early metal's d and 0.7 for a metal's p."}, "notes": ["Our DFT code projects the states on free atoms' orbitals, made orthogonal by Löwdin's method, and our own script averages over energy, so counts and shares are approximate.", "A shell's centre is the mean energy of the middle 80% of its filled states, over all its element's atoms, and its marks are the means around their 10% and 90% points. Its count includes its share of the bonds, so a formally empty shell has one too.", "What a shell has below the lowest energy that is counted, as in the 2s bands of N, O and F, is left out, so its count can be short.", "Energies are from the valence-band top, and states are counted down to −12 eV. A shell may have gaps between its marks, so its centre is a mean and needn't be a level. Weight in a distant band can pull a mark far out, and the centre too.", "The shares of the highest filled and the lowest empty state are means over any states that are degenerate with them. Those within 0.3 eV can differ, since a flatter band nearby can outweigh that state.", "The rest of the states lies in shells that aren't named, such as most elements' outer s, or in no orbital, as between the atoms.", "The remaining notes are on the crystal's structure and ground state.", "In a crystal of molecules, the gap in r²SCAN+rVV10 was typically 35 to 45% narrower than by G₀W₀ in our tests."], "structure": {"cell": {"a": 5.904, "b": 7.342, "c": 10.957, "alpha": 82.64, "beta": 85.72, "gamma": 68.16}, "sites": [["C", "2i", 0.0065, 0.1309, 0.1526], ["C", "2i", 0.0098, 0.6119, 0.1827], ["C", "2i", 0.0732, 0.815, 0.7302], ["C", "2i", 0.097, 0.176, 0.3548], ["C", "2i", 0.1898, 0.7219, 0.4677], ["C", "2i", 0.1959, 0.6647, 0.341], ["C", "2i", 0.2297, 0.5601, 0.115], ["C", "2i", 0.2525, 0.0661, 0.1187], ["C", "2i", 0.3454, 0.1096, 0.3212], ["C", "2i", 0.4215, 0.0548, 0.2042], ["C", "2i", 0.4152, 0.6145, 0.2728], ["H", "2i", 0.1276, 0.8579, 0.9133], ["H", "2i", 0.1544, 0.3899, 0.8549], ["H", "2i", 0.1658, 0.2408, 0.5233], ["H", "2i", 0.2647, 0.7638, 0.7052], ["H", "2i", 0.244, 0.5168, 0.0228], ["H", "2i", 0.312, 0.0226, 0.0273], ["H", "2i", 0.3848, 0.9995, 0.8187], ["H", "2i", 0.4233, 0.3824, 0.6878], ["H", "2i", 0.4767, 0.1025, 0.3873], ["O", "2i", 0.3735, 0.7273, 0.5102], ["N", "2i", -0.0077, 0.6642, 0.296], ["N", "2i", 0.0319, 0.2335, 0.4733], ["N", "2i", 0.4329, 0.5621, 0.1595]], "relaxed_in": "r²SCAN+rVV10", "starting_structure": "a measured one from the Crystallography Open Database"}, "values": {"filled_shells": {"C 2p": {"electrons_per_atom": 2.7, "centre_eV": -4.93, "lower_mark_eV": -9.4, "upper_mark_eV": -0.9}, "H 1s": {"electrons_per_atom": 0.7, "centre_eV": -5.98, "lower_mark_eV": -9.8, "upper_mark_eV": -3.0}, "O 2p": {"electrons_per_atom": 4.6, "centre_eV": -3.07, "lower_mark_eV": -6.6, "upper_mark_eV": -0.5}, "N 2p": {"electrons_per_atom": 3.5, "centre_eV": -4.55, "lower_mark_eV": -9.7, "upper_mark_eV": -0.7}}, "shares_within_0.3_eV_of_the_valence_band_top_percent": {"C 2p": 59, "N 2p": 27, "O 2p": 11, "H 1s": 1, "the rest": 3}, "shares_within_0.3_eV_of_the_conduction_band_bottom_percent": {"C 2p": 48, "N 2p": 41, "O 2p": 8, "the rest": 4}, "shares_of_the_highest_filled_state_percent": {"C 2p": 69, "N 2p": 24, "O 2p": 7, "the rest": 1}, "shares_of_the_lowest_empty_state_percent": {"C 2p": 46, "N 2p": 43, "O 2p": 7, "the rest": 4}}, "ground_state": {"method": "r²SCAN+rVV10", "program": "our DFT code", "energy_above_hull_meV_per_atom": 221, "magnetic_order": "none"}, "run_times": {"this_property": ["Our DFT code, r²SCAN+rVV10 single point with density of states (48 atoms, 60 k-points, 400-point k-mesh for the density of states): 64 s on 16 vCPUs (AMD EPYC)."]}}